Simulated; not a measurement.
{"formula": "RbLiSeO4", "space_group": "P6_3", "property": "spin–orbit splittings at the band edges", "method": {"name": "r²SCAN with spin–orbit coupling", "program": "dft", "known_error": "In our tests on 11 semiconductors with no atom heavier than tellurium, r²SCAN's split-off energies were typically 5% under the measured ones (in Carrier and Wei, arXiv:cond-mat/0403409), while its gaps are usually too narrow, and its spin splittings have had only one test against measurement (Sakano et al., arXiv:1205.3005)."}, "notes": ["The bands, and so the gap, were made self-consistent with spin–orbit coupling, with no atom moved.", "Coordinates of k are in the reciprocal axes of the conventional cell.", "The remaining notes are on the crystal's structure and ground state.", "The gap in r²SCAN is typically 20 to 30% too narrow, by our tests."], "structure": {"cell": {"a": 5.376, "c": 9.244}, "sites": [["Rb", "2a", 0, 0, 0], ["Li", "2b", "1/3", "2/3", 0.1824], ["Se", "2b", "1/3", "2/3", 0.7949], ["O", "2b", "1/3", "2/3", 0.9727], ["O", "6c", 0.0366, 0.384, 0.7382]], "relaxed_in": "r²SCAN", "starting_structure": "a calculated one from the Open Quantum Materials Database"}, "values": {"r²SCAN_gap_without_the_coupling_eV": 4.85, "r²SCAN_gap_with_the_coupling_eV": 4.85, "valence_top_at": "near k = (0, 0, 0.33)", "conduction_bottom_at": "Γ", "valence_spin_splitting_meV": 12, "conduction_spin_splitting_meV": 0, "conduction_spin_splitting_coefficient_α_eV_Å": "under 0.05"}, "ground_state": {"method": "r²SCAN", "program": "dft", "energy_above_hull_meV_per_atom": 0, "magnetic_order": "none"}, "notes_on_the_results": {"notes": ["Without the coupling, neither edge is a threefold level that lies clear of the other bands, so no split-off energy is given.", "Spins at the valence edge: the band's two branches lie 12 meV apart. The edge lies 0.113 Å⁻¹ from A, where time reversal makes them meet, and 25 meV higher than the band there. That is more than the splitting, so the edge has been moved by something else, and no linear coefficient describes it. Close to A the band's branches part by 2αk, with α of 0.42 eV Å along [0 0 1] and next to nothing across it, which doesn't count as the edge's.", "Spins at the conduction edge: the band's two branches lie within 1 meV of each other. Near Γ they have no splitting that is linear in k, or one with a coefficient under 0.05 eV Å."]}, "run_times": {"this_property": ["r²SCAN+SOC single point with band energies (14 atoms, 75 k-points, with a search for the band edges over many further k-points): 29 s on 16 vCPUs (Intel Xeon)."]}}